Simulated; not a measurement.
{"formula": "ScZrCSe", "space_group": "P-6m2", "property": "relaxed structure and formation energy", "method": {"name": "r²SCAN", "program": "dft", "known_error": "On compounds other than oxides and halides in our tests, it missed measured formation enthalpies by 0.06 eV per atom and volumes by 1.6% on average. Its competing phases and elements may have used any of our builds. Put on one zero, their energies agreed within 0.13 meV per atom in nine of ten, but about one magnetic run in fifty ended in another state."}, "notes": ["A learned potential took the relaxation's first steps, and DFT finished it. No distortion of lower symmetry was looked for, except any that an order of spins or orbitals brings, so the crystal may be unstable against one.", "The hull is built from a list of measured and predicted phases of these elements, in the same method. Most of those were relaxed by a learned potential and then loosely by DFT, which in a few left the potential's cell as it was.", "In our tests the cohesive energies of 22 transition metals missed by 0.4 eV per atom on average, and a compound carries its elements' errors in proportion.", "The states at the Fermi level are averaged over about 0.1 eV.", "A label such as Se1 counts that element's sites, in the structure's order.", "Our list of phases has no other structure of this formula, so none was compared."], "values": {"formation_energy_eV_per_atom": -1.369, "energy_above_hull_meV_per_atom": 54, "cohesive_energy_eV_per_atom": 6.33, "band_gap_eV": 0.0, "states_at_fermi_level_per_eV_per_atom": 0.48, "unenhanced_sommerfeld_coefficient_mJ_per_K2_per_mol_of_atoms": 1.14, "density_g_per_cm3": 5.75, "volume_Å3_per_atom": 16.41, "magnetic_order": "none", "dimensions_of_bonding": 3, "is_polar": false, "nearest_neighbours_Å": {"Zr–C": 2.32, "Sc–C": 2.38, "Sc–Se": 2.73, "Zr–Se": 2.81}, "neighbours": {"Sc": "3 C at 2.38 Å, 3 Se at 2.73 Å, 3 Zr at 3.16 Å and 7 Sc (6 at 3.49 and 1 at 3.70 Å) [ScC₃Se₃ octahedron, angles 79 to 94°]", "Zr": "3 C at 2.32 Å, 3 Se at 2.81 Å, 3 Sc at 3.16 Å and 6 Zr at 3.49 Å [ZrC₃Se₃ octahedron, angles 77 to 97°]", "C": "3 Zr at 2.32 Å and 3 Sc at 2.38 Å", "Se1": "6 Zr at 2.81 Å", "Se2": "6 Sc at 2.73 Å"}, "lowest_mixture_of_other_formulas": [{"formula": "Zr10C9", "space_group": "C2/c", "share_of_atoms": 0.432, "formation_energy_eV_per_atom": -0.987, "structure_is_from": "the Materials Project"}, {"formula": "Sc6CSe5", "space_group": "C2/m", "share_of_atoms": 0.273, "formation_energy_eV_per_atom": -1.71, "structure_is_by_analogy": true}, {"formula": "Sc5Se6", "space_group": "C2/m", "share_of_atoms": 0.25, "formation_energy_eV_per_atom": -1.941, "structure_is_from": "Alexandria"}, {"formula": "ZrC", "space_group": "Fm-3m", "share_of_atoms": 0.045, "formation_energy_eV_per_atom": -1.003, "structure_is_from": "the Materials Project"}], "energy_above_that_mixture_meV_per_atom": 54}, "structure": {"cell": {"a": 3.486, "c": 12.473}, "sites": [["Sc", "2g", 0, 0, 0.3518], ["Zr", "2h", "1/3", "2/3", 0.1567], ["C", "2i", "2/3", "1/3", 0.2492], ["Se", "1a", 0, 0, 0], ["Se", "1d", "1/3", "2/3", 0.5]], "relaxed_in": "r²SCAN", "before_relaxation": {"source": "a calculated one from the Open Quantum Materials Database", "space_group": "P-6m2", "cell": {"a": 3.487, "c": 12.53}, "sites": [["Sc", "2g", 0, 0, 0.3516], ["Zr", "2h", "1/3", "2/3", 0.1566], ["C", "2i", "2/3", "1/3", 0.2502], ["Se", "1a", 0, 0, 0], ["Se", "1d", "1/3", "2/3", 0.5]]}}, "notes_on_the_results": {"notes": ["Through its 3 C and 3 Se, Sc shares a face with 1 Sc, edges with 6 Sc and 3 Zr, and corners with 6 Sc (Sc–Se–Sc 137°) and 3 Zr. Through its 3 C and 3 Se, Zr shares a face with 1 Zr, edges with 3 Sc and 6 Zr, and corners with 3 Sc and 6 Zr (Zr–Se–Zr 138°).", "The formation energy is relative to hcp Sc (ferromagnetic in r²SCAN, unlike the real metal; the moments lower that metal by about 40 meV per Sc atom), ω-Zr (lower in r²SCAN than its usual form), graphite and trigonal Se.", "No lower state came from starting with parallel or opposed spins."]}, "run_times": {"relaxation_and_ground_state": ["The learned potential PET-MAD, first guess at the structure, which DFT may not use (8 atoms): 12 s on 4 vCPUs (AMD EPYC).", "r²SCAN single point, 9 runs: from 13 s (8 atoms, 400 k-points, light settings) to 45 s (16 atoms, 200 k-points, spin-polarised, light settings) on 4 vCPUs (Intel Xeon), summing to 3.1 min.", "r²SCAN single point, 2 runs (16 atoms, spin-polarised, light settings): 20 s (150 k-points) and 32 s (200 k-points) on 16 vCPUs (Intel Xeon).", "r²SCAN relaxation (8 atoms, 363 k-points, 6 steps): 20 s on 4 vCPUs (Intel Xeon).", "r²SCAN relaxation (8 atoms, 784 k-points, 4 steps): 8 s on 16 vCPUs (Intel Xeon).", "r²SCAN single point with band energies (8 atoms, 484 k-points, bands at 180 k-points): 27 s on 4 vCPUs (Intel Xeon).", "Together these used 33 vCPU-minutes."]}}